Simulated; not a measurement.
{"material": "amorphous SiO₂/largely crystalline HfO₂ with an oxide layer of 75% W and 25% Y", "family": "dipole layers between amorphous silica and largely crystalline hafnia", "design": {"dopant": "Y", "codopant": "W", "share": 75}, "added_cations_1e14_per_cm2": {"W": 5.44, "Y": 1.81}, "method": "Learned potentials made this structure. NEP89 quenched the two films, and PET-MAD relaxed them, and then, with every mass set to 25 u, melted the middle of the stack at 5000 K, held it at 3200 K for 4.5 ps, cooled it to 1400 K in 9 ps and then to 100 K, and relaxed it. r²SCAN at 500 eV (PAW, Γ point, dipole correction) then relaxed it for up to 12 steps, towards 0.12 eV/Å. Atoms tagged 0 stayed where the potentials put them, and those tagged 2 moved as one body. The undoped stacks' and crystalline oxides' values were calculated beforehand in the DFT code, with the same PAW files. A threshold shift is the vacuum step of a blank, which is the same stack with a layer of HfO₂, less this stack's.", "check_against_measurements": "This method missed its check: for six elements, differences between mean shifts were 0.32 V off, where 0.25 was allowed and predicting no change gives 0.44. That supports a large change's direction, and not its size. The other quantities are unchecked. No measured shift was compared for W. Measured with Y alone, in other stacks: −0.14 V for 0.1 nm of its oxide, and −0.22 V for 0.7 nm (Zheng et al., IEEE Transactions on Electron Devices, 2022).", "limits": "There is no silicon channel, gate metal or fixed charge, and the layer was put at the interface by hand. The potentials have no explicit long-range electrostatics. PET-MAD's energies favour large dipoles more than r²SCAN's do, so it probably exaggerates differences between layers. The slab's free faces can set its gap. The melt's height is fixed by an assumed volume for each oxide, which the added thickness mostly repeats.", "note": "This is one small glass. Its step scatters from glass to glass by 0.6 to 1.2 V, depending on the layer, so only the mean of many is a prediction. A state's shares are as the DFT code divides it among the atoms, and another division would give other shares.", "zero_of_the_shifts": "The blank only adds HfO₂ to HfO₂, which should shift nothing, yet its vacuum step lies 0.26 ± 0.05 V from that of the stack with no layer, for an unknown cause. So the zero of these shifts is unsure by about that much, and those from the blank were mostly more negative than the measured ones. This layer's mean shift is negative from the blank and positive from the stack with no layer, so the calculation doesn't show which way it moves a threshold.", "threshold_shift_of_all_cells_V": {"mean": -0.235, "standard_error": 0.076, "cells": 127, "mean_from_the_stack_with_no_layer": 0.027}, "r2SCAN": {"vacuum_step_hafnia_less_silica_eV": -3.262, "slab_gap_eV": 0.436, "highest_filled_state_shares": {"Si": 0.05, "O": 0.94, "Hf": 0.0, "W": 0.0, "Y": 0.0}, "lowest_empty_state_shares": {"Si": 0.0, "O": 0.37, "Hf": 0.06, "W": 0.57, "Y": 0.0}, "threshold_shift_V": 1.843, "largest_force_left_eV_per_angstrom": 0.119, "dopants": {"W": {"effective_coordination_number": 4.14, "oxygen_bond_angstrom": 1.811, "share_of_its_oxygens_on_Si": 0.16, "share_of_its_oxygens_on_Hf": 0.4}, "Y": {"effective_coordination_number": 6.47, "oxygen_bond_angstrom": 2.337, "share_of_its_oxygens_on_Si": 0.07, "share_of_its_oxygens_on_Hf": 0.57}}, "Si_O_Si_bridges": 45, "oxygens_on_one_Si": 6, "O_O_bonds": 0}, "structure_from_the_learned_potentials": {"cell_angstrom": [10.5, 10.5, 30.0], "elements": "Si O O Si Si Si Si O O Si Si O Si O O O O O O Si O O Si O O O O Si O Si O Si O O O O O O Si O O O Si O Si O Si Si O Si O Si Si O O Si O O O O O O O Si O Si O O O O O O O O O Hf Hf Hf O O O Hf O Hf O Hf O Hf Hf Hf O O O Hf O O Hf Hf O O Hf Hf O O O Hf O O Hf O O Hf O O O O O Hf Hf O O Hf O O Hf O O Hf Hf O O O O O O O O O O O Hf O O O W O O O O O W O O O Y O W O W O O Y W O O O O O O O O O W", "tags": "00011000001101010111011001100101111101110100111110001101111001001010101012121222221222212211211211212121112211121121212211221222211121121121112211111111111111111111111111111", "positions_angstrom": [[0.76, 0.581, 5.754], [4.452, 4.374, 7.919], [8.65, 3.185, 6.642], [4.253, 5.724, 11.331], [10.099, 4.704, 10.323], [4.683, 7.5, 6.453], [5.706, 1.906, 5.846], [0.191, 9.733, 6.46], [2.17, 0.05, 5.101], [8.631, 1.666, 6.053], [6.795, 7.068, 10.681], [3.573, 7.011, 10.553], [9.533, 9.768, 7.603], [10.064, 6.889, 13.274], [4.379, 6.017, 5.84], [0.998, 4.013, 10.821], [1.183, 1.844, 6.679], [1.707, 0.041, 10.596], [8.92, 4.062, 11.249], [7.2, 0.783, 13.103], [5.341, 3.475, 5.581], [5.73, 10.287, 9.293], [9.128, 3.173, 12.557], [3.704, 10.429, 7.356], [3.813, 7.754, 7.809], [4.215, 10.42, 11.482], [10.242, 6.277, 10.56], [9.352, 4.511, 7.246], [2.787, 3.875, 5.943], [3.095, 4.837, 14.166], [4.206, 8.718, 5.462], [1.446, 3.153, 12.133], [10.189, 9.965, 9.05], [0.047, 2.413, 12.559], [8.889, 8.948, 16.663], [6.843, 0.007, 11.762], [7.197, 1.58, 5.303], [5.818, 8.329, 10.918], [3.164, 4.442, 8.944], [5.86, 5.831, 11.15], [8.646, 0.603, 7.296], [3.731, 4.423, 10.463], [1.56, 3.396, 6.89], [2.054, 3.38, 8.435], [2.894, 7.276, 9.084], [3.866, 5.584, 12.911], [9.743, 7.281, 11.789], [3.054, 0.876, 10.834], [1.703, 8.327, 9.247], [7.62, 7.162, 7.602], [9.89, 1.242, 5.06], [4.726, 0.668, 8.386], [5.631, 9.896, 10.876], [2.622, 2.095, 11.8], [8.622, 8.436, 7.598], [0.758, 9.342, 10.088], [7.149, 6.851, 9.11], [3.751, 1.423, 9.461], [7.911, 2.144, 12.688], [9.582, 4.357, 8.842], [0.354, 4.46, 6.611], [10.443, 8.698, 11.307], [4.675, 0.869, 5.126], [4.265, 4.461, 6.295], [5.821, 1.078, 13.943], [3.661, 10.243, 5.731], [2.35, 5.823, 8.648], [8.454, 5.859, 7.017], [8.111, 7.342, 11.539], [5.608, 1.663, 7.463], [8.225, 0.016, 14.147], [6.298, 7.531, 6.714], [7.563, 5.039, 21.273], [6.543, 1.6, 24.938], [7.426, 8.335, 20.484], [5.105, 1.598, 23.412], [5.935, 1.82, 19.386], [10.36, 5.094, 23.408], [6.217, 10.347, 23.125], [8.988, 5.092, 24.876], [3.691, 6.854, 22.932], [10.355, 1.598, 23.409], [7.561, 1.55, 20.895], [5.102, 8.6, 23.417], [3.689, 10.352, 22.929], [7.69, 10.347, 24.51], [8.949, 3.338, 22.924], [3.624, 6.902, 20.888], [7.693, 6.846, 24.51], [7.694, 3.343, 24.508], [1.235, 8.775, 17.705], [3.756, 3.864, 15.298], [3.732, 8.604, 24.89], [0.917, 5.005, 19.311], [6.594, 10.348, 19.368], [8.943, 6.848, 22.925], [3.556, 10.475, 20.73], [8.392, 10.216, 20.811], [1.291, 8.599, 24.937], [9.846, 10.378, 19.465], [2.44, 6.848, 24.514], [8.723, 3.266, 20.787], [6.226, 3.346, 23.116], [4.88, 1.65, 21.211], [2.19, 8.243, 20.768], [3.437, 3.394, 20.872], [0.976, 3.346, 23.117], [6.549, 5.094, 24.937], [0.876, 1.583, 19.703], [0.292, 10.314, 15.31], [2.33, 6.33, 18.097], [2.442, 3.346, 24.511], [5.132, 6.793, 19.466], [10.286, 6.823, 19.213], [0.969, 6.848, 23.124], [1.923, 10.318, 19.503], [0.967, 10.349, 23.123], [8.796, 6.667, 20.743], [2.438, 10.349, 24.514], [8.984, 8.598, 24.88], [6.655, 8.11, 17.676], [2.73, 10.224, 17.498], [3.733, 1.599, 24.886], [3.698, 3.345, 22.928], [6.238, 5.039, 19.77], [6.218, 6.849, 23.126], [1.296, 5.096, 24.937], [10.354, 8.599, 23.41], [5.109, 5.096, 23.413], [4.69, 3.662, 19.29], [9.014, 4.339, 16.645], [7.788, 6.124, 18.994], [8.94, 10.349, 22.923], [2.364, 5.298, 20.714], [4.799, 8.737, 21.219], [6.544, 8.597, 24.94], [2.323, 1.596, 21.194], [4.834, 5.088, 21.356], [1.291, 1.602, 24.938], [7.274, 3.377, 19.271], [0.616, 8.706, 19.617], [10.138, 5.008, 21.093], [3.737, 5.097, 24.882], [8.983, 1.593, 24.882], [10.253, 3.067, 16.81], [0.273, 2.737, 15.236], [9.173, 1.394, 16.924], [2.553, 6.086, 15.166], [1.903, 4.064, 13.382], [6.944, 2.813, 15.45], [7.348, 4.416, 14.69], [7.137, 5.945, 15.611], [4.241, 9.152, 18.68], [5.559, 2.365, 17.369], [3.251, 3.0, 17.298], [6.654, 0.086, 16.368], [1.931, 7.167, 16.524], [8.963, 4.192, 13.848], [5.653, 1.354, 15.809], [3.988, 1.042, 18.922], [1.484, 1.46, 17.562], [8.59, 6.74, 17.01], [5.913, 8.562, 19.151], [10.062, 3.229, 19.124], [3.876, 0.903, 16.114], [9.858, 8.516, 21.277], [10.108, 1.733, 21.296], [1.15, 4.208, 17.312], [6.224, 4.492, 13.436], [2.085, 3.262, 19.379], [2.998, 8.621, 16.134], [0.206, 6.91, 16.251], [9.162, 10.43, 15.768]]}, "structure_after_r2SCAN": {"cell_angstrom": [10.5, 10.5, 30.0], "elements": "Si O O Si Si Si Si O O Si Si O Si O O O O O O Si O O Si O O O O Si O Si O Si O O O O O O Si O O O Si O Si O Si Si O Si O Si Si O O Si O O O O O O O Si O Si O O O O O O O O O Hf Hf Hf O O O Hf O Hf O Hf O Hf Hf Hf O O O Hf O O Hf Hf O O Hf Hf O O O Hf O O Hf O O Hf O O O O O Hf Hf O O Hf O O Hf O O Hf Hf O O O O O O O O O O O Hf O O O W O O O O O W O O O Y O W O W O O Y W O O O O O O O O O W", "tags": "00011000001101010111011001100101111101110100111110001101111001001010101012121222221222212211211211212121112211121121212211221222211121121121112211111111111111111111111111111", "positions_angstrom": [[0.76, 0.581, 5.754], [4.452, 4.374, 7.919], [8.65, 3.185, 6.642], [4.266, 5.678, 11.272], [10.074, 4.672, 10.335], [4.683, 7.5, 6.453], [5.706, 1.906, 5.846], [0.191, 9.733, 6.46], [2.17, 0.05, 5.101], [8.631, 1.666, 6.053], [6.775, 7.031, 10.651], [3.564, 6.962, 10.53], [9.533, 9.768, 7.603], [9.804, 7.095, 13.472], [4.379, 6.017, 5.84], [0.986, 3.964, 10.78], [1.183, 1.844, 6.679], [1.724, -0.027, 10.63], [8.888, 3.912, 11.16], [7.266, 0.585, 12.952], [5.341, 3.475, 5.581], [5.722, 10.23, 9.231], [9.148, 3.014, 12.437], [3.704, 10.429, 7.356], [3.813, 7.754, 7.809], [4.259, 10.383, 11.456], [10.194, 6.192, 10.802], [9.352, 4.511, 7.246], [2.787, 3.875, 5.943], [3.134, 4.722, 14.048], [4.206, 8.718, 5.462], [1.456, 3.084, 12.057], [10.188, 9.95, 9.061], [0.078, 2.29, 12.456], [8.892, 8.809, 16.528], [6.938, -0.152, 11.597], [7.197, 1.58, 5.303], [5.736, 8.246, 10.855], [3.16, 4.437, 8.921], [5.871, 5.767, 11.112], [8.646, 0.603, 7.296], [3.718, 4.379, 10.442], [1.56, 3.396, 6.89], [2.054, 3.38, 8.435], [2.883, 7.259, 9.063], [3.903, 5.526, 12.859], [9.65, 7.307, 11.929], [3.07, 0.818, 10.824], [1.675, 8.281, 9.271], [7.62, 7.162, 7.602], [9.89, 1.242, 5.06], [4.726, 0.668, 8.386], [5.632, 9.816, 10.793], [2.663, 2.052, 11.786], [8.622, 8.436, 7.598], [0.733, 9.299, 10.11], [7.164, 6.818, 9.101], [3.754, 1.402, 9.467], [7.961, 1.967, 12.618], [9.582, 4.357, 8.842], [0.354, 4.46, 6.611], [10.415, 8.66, 11.334], [4.675, 0.869, 5.126], [4.265, 4.461, 6.295], [5.856, 0.85, 13.746], [3.661, 10.243, 5.731], [2.335, 5.81, 8.629], [8.454, 5.859, 7.017], [8.044, 7.356, 11.543], [5.608, 1.663, 7.463], [8.293, -0.188, 13.991], [6.298, 7.531, 6.714], [7.445, 4.955, 20.963], [6.399, 1.496, 24.643], [7.309, 8.209, 20.172], [4.961, 1.495, 23.117], [5.84, 1.702, 19.104], [10.216, 4.99, 23.113], [6.073, 10.244, 22.83], [8.844, 4.989, 24.581], [3.547, 6.75, 22.638], [10.211, 1.495, 23.114], [7.454, 1.443, 20.61], [4.958, 8.496, 23.123], [3.545, 10.248, 22.634], [7.546, 10.244, 24.215], [8.805, 3.235, 22.63], [3.494, 6.786, 20.574], [7.549, 6.743, 24.215], [7.549, 3.24, 24.213], [1.166, 8.619, 17.481], [3.827, 3.71, 15.12], [3.587, 8.5, 24.595], [0.837, 4.911, 19.062], [6.498, 10.234, 19.092], [8.799, 6.745, 22.63], [3.438, 10.352, 20.429], [8.265, 10.103, 20.512], [1.147, 8.495, 24.642], [9.734, 10.279, 19.2], [2.296, 6.745, 24.219], [8.617, 3.162, 20.487], [6.082, 3.243, 22.822], [4.769, 1.548, 20.928], [2.091, 8.173, 20.514], [3.348, 3.282, 20.587], [0.832, 3.243, 22.822], [6.404, 4.991, 24.643], [0.778, 1.485, 19.452], [0.441, 10.123, 15.231], [2.327, 6.234, 18.012], [2.298, 3.243, 24.216], [5.047, 6.697, 19.188], [10.221, 6.72, 18.981], [0.825, 6.745, 22.829], [1.801, 10.227, 19.212], [0.823, 10.246, 22.828], [8.684, 6.565, 20.42], [2.294, 10.246, 24.219], [8.839, 8.495, 24.585], [6.503, 7.995, 17.364], [2.587, 10.127, 17.183], [3.589, 1.495, 24.591], [3.554, 3.241, 22.634], [6.154, 4.943, 19.449], [6.074, 6.746, 22.831], [1.152, 4.992, 24.642], [10.21, 8.496, 23.115], [4.965, 4.992, 23.118], [4.59, 3.57, 18.992], [8.996, 4.177, 16.39], [7.722, 6.01, 18.654], [8.795, 10.246, 22.628], [2.239, 5.176, 20.511], [4.684, 8.622, 20.943], [6.399, 8.494, 24.645], [2.215, 1.475, 20.928], [4.73, 4.984, 21.054], [1.146, 1.498, 24.644], [7.174, 3.264, 18.992], [0.509, 8.614, 19.362], [10.013, 4.894, 20.819], [3.593, 4.994, 24.587], [8.839, 1.49, 24.588], [10.264, 2.926, 16.565], [0.306, 2.588, 15.006], [9.156, 1.227, 16.641], [2.622, 5.922, 15.11], [1.884, 4.019, 13.307], [6.925, 2.577, 15.272], [7.279, 4.174, 14.473], [6.963, 5.674, 15.419], [4.116, 9.076, 18.429], [5.478, 2.209, 17.126], [3.219, 2.877, 17.078], [6.5, -0.11, 16.189], [1.926, 7.026, 16.388], [8.947, 4.047, 13.717], [5.566, 1.171, 15.572], [3.858, 0.961, 18.65], [1.342, 1.408, 17.325], [8.539, 6.583, 16.587], [5.792, 8.459, 18.844], [9.969, 3.118, 18.85], [3.756, 0.783, 15.847], [9.72, 8.417, 20.997], [9.985, 1.634, 21.021], [1.115, 4.115, 17.071], [6.182, 4.173, 13.196], [1.982, 3.162, 19.141], [2.955, 8.494, 15.937], [0.226, 6.681, 16.123], [9.272, 10.234, 15.57]]}, "run_times": ["melt and quench of 2 cells with the learned potential PET-MAD, 64 runs (173 atoms): 2,105 to 6,368 s each on 4 vCPUs (AMD EPYC, Intel Xeon).", "r²SCAN relaxation, 128 runs (173 atoms): 142 to 796 s each on 16 vCPUs (AMD EPYC, Intel Xeon).", "HSE06 single point, 4 runs (173 atoms): 520 to 941 s each on 16 vCPUs (AMD EPYC, Intel Xeon)."]}